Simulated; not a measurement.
{"formula": "TaSe3", "space_group": "P2_1/m", "property": "orbital make-up of the electronic states", "method": {"name": "r²SCAN+rVV10, with Löwdin's projections of the states", "program": "our DFT code", "known_error": "In our tests on 61 crystals, our DFT code and VASP agreed within 0.05 eV on a centre and 1 point on a share nine times in ten, but another choice of orbitals often changes a share by 10 to 60% of itself, and typically moves a centre by 0.1 eV, or by 0.3 for an early metal's d and 0.7 for a metal's p."}, "notes": ["Our DFT code projects the states on free atoms' orbitals, made orthogonal by Löwdin's method, and our own script averages over energy, so counts and shares are approximate.", "A shell's centre is the mean energy of the middle 80% of its filled states, over all its element's atoms, and its marks are the means around their 10% and 90% points. Its count includes its share of the bonds, so a formally empty shell has one too.", "Energies are from the Fermi level, and states are counted down to −17 eV. A shell may have gaps between its marks, so its centre is a mean and needn't be a level. Weight in a distant band can pull a mark far out, and the centre too.", "Densities of states are of both spins, and are converged to about 5%, except beside narrow peaks and in dips. Those at the Fermi level are averaged over about 0.1 eV, so beside a steep edge they take in its tail.", "The rest of the states lies in shells that aren't named, such as most elements' outer s, or in no orbital, as between the atoms. Most metals' empty p shells aren't projected on, so their neighbours' counts and shares take in part of that weight.", "These states are calculated without spin–orbit coupling, which would split Se 4p and Ta 5d."], "caution": "The crystal's structure or ground state is in some doubt; see the notes after the results.", "values": {"filled_shells": {"Ta 5d": {"electrons_per_atom": 3.8, "centre_eV": null, "lower_mark_eV": null, "upper_mark_eV": -1.2}, "Se 4p": {"electrons_per_atom": 4.3, "centre_eV": -3.41, "lower_mark_eV": -6.1, "upper_mark_eV": -1.0}}, "states_at_the_fermi_level_per_eV_per_atom": 0.15, "mean_states_per_eV_per_atom_in_ranges_from_the_fermi_level": {"−1.5 to 0 eV": 0.48, "−0.3 to 0 eV": 0.29, "0 to 0.3 eV": 0.075, "0 to 1.5 eV": 0.21}, "shares_at_the_fermi_level_percent": {"Se 4p": 69, "Ta 5d": 26, "the rest": 6}, "states_at_the_fermi_level_per_eV_per_atom_of_its_element": {"Ta 5d": 0.15, "Se 4p": 0.14}}, "structure": {"cell": {"a": 9.892, "b": 3.511, "c": 10.499, "beta": 106.55}, "sites": [["Ta", "2e", 0.048, 0.25, 0.3288], ["Ta", "2e", 0.3747, 0.25, 0.8072], ["Se", "2e", 0.119, 0.25, 0.601], ["Se", "2e", 0.4253, 0.25, 0.0852], ["Se", "2e", 0.5794, 0.25, 0.3633], ["Se", "2e", 0.7424, 0.25, 0.6133], ["Se", "2e", 0.798, 0.25, 0.1319], ["Se", "2e", 0.9217, 0.25, 0.8448]], "relaxed_in": "r²SCAN+rVV10", "starting_structure": "a calculated one from the Materials Project"}, "ground_state": {"method": "r²SCAN+rVV10", "program": "our DFT code", "energy_above_hull_meV_per_atom": 0, "magnetic_order": "none"}, "notes_on_the_results": {"notes": ["Part of Ta 5d lies far down, among the s bands, which pull its lower mark down to −9.9 eV, and can pull its centre too, which comes out at −3.53 eV, so neither is given as a value.", "Within 1.5 eV of the Fermi level the density of states, per eV and atom and averaged over about 0.1 eV, is highest (0.85) at −1.45 eV. Within 1.5 eV of the Fermi level it is lowest (0.062) at +0.30 eV.", "The remaining notes are on the crystal's structure and ground state.", "The ground state's bands, in r²SCAN+rVV10, touch or overlap only slightly, and that functional can close a real gap."]}, "run_times": {"this_property": ["Our DFT code, r²SCAN+rVV10 single point with density of states (16 atoms, 160 k-points, 931-point k-mesh for the density of states): 76 s on 16 vCPUs (AMD EPYC)."]}}